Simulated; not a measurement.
{"formula": "Sr8Pd5Pt", "space_group": "I-4", "property": "plasma frequency and Fermi velocity", "method": {"name": "r²SCAN", "program": "The DFT code and BoltzTraP2 26.3.1", "known_error": "In our tests on 28 metals, its plasma frequencies missed the measured ones by 13% in the median and were mostly too high, most of all in the magnets Fe and FeSn, at 1.7 and 2.6 times the measured."}, "notes": ["BoltzTraP2 interpolated the bands from 537 irreducible k-points. The sums over the Fermi surface are at 300 K, without spin–orbit coupling. The plasma frequency is Drude's, unscreened. All electrons are taken to have one mean free path λ, which isn't calculated. Correlations that make electrons heavier are left out."], "structure": {"cell": {"a": 9.351, "c": 9.328}, "sites": [["Sr", "8g", 0.0631, 0.3164, 0.9441], ["Sr", "8g", 0.0657, 0.1866, 0.3109], ["Pd", "2a", 0, 0, 0], ["Pd", "8g", 0.1232, 0.2499, 0.628], ["Pt", "2c", 0, 0.5, 0.25]], "relaxed_in": "r²SCAN", "starting_structure": "a calculated one from the Alexandria database"}, "values": {"plasma_frequency_eV": 2.63, "rms_fermi_velocity_1e5_m_per_s": 4.32, "resistivity_times_mean_free_path_1e-16_ohm_m2": 34.0, "lowest_plasma_frequency_eV": 2.62, "highest_plasma_frequency_eV": 2.63, "resistivity_times_mean_free_path_along_best_axis_1e-16_ohm_m2": 33.9, "resistivity_times_mean_free_path_along_worst_axis_1e-16_ohm_m2": 34.3}, "ground_state": {"method": "r²SCAN", "program": "dft", "energy_above_hull_meV_per_atom": 48, "magnetic_order": "none"}, "notes_on_the_results": {"notes": ["The plasma frequency is 2.63 eV in the ab plane and 2.62 along c, with a root mean square of 2.63. On their own k-mesh, these sums have 0.41 states per eV and atom at the Fermi level.", "The resistivity times λ is 33.9 × 10⁻¹⁶ Ω m² in the ab plane and 34.3 along c, with a harmonic mean of 34.0."]}, "run_times": {"this_property": ["r²SCAN single point with band energies, 7 runs (14 atoms, 108 k-points): from 16 s (bands at 32 k-points) to 90 s (bands at 537 k-points) on 16 vCPUs, summing to 6.3 min.", "BoltzTraP2, band interpolation and Boltzmann transport, 4 runs (14 atoms, 6 bands): from 3 s (32 irreducible k-points) to 4 s (537 irreducible k-points) on 4 vCPUs (AMD EPYC), summing to 13 s.", "Together these used 1.7 vCPU-hours."]}}